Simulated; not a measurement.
{"formula": "Ba4Ta2O9", "space_group": "P6_3/m", "property": "thermal expansion", "method": {"name": "the quasi-harmonic approximation to first order (Grüneisen's relation), by finite displacements in r²SCAN", "program": "The DFT code for the forces and stresses, with our own scripts for the phonons and their sums", "known_error": "In our test of r²SCAN on 31 insulators without moments, mostly simple and all bonded in three dimensions, the mean coefficient near 300 K was typically 9% from the measured one, and nine in ten were within 20%, while the seven whose axes were compared, all uniaxial, were typically 1 × 10⁻⁶/K off along an axis and 4 at worst, which a crystal that expands more may exceed."}, "notes": ["The phonons are frozen waves at 2 special wavevectors, in supercells of up to 120 atoms, with the crystal pulled and pushed by up to 0.8%.", "The modes and the stiffness are kept as at 0 K, so above 300 K a real crystal's coefficient usually rises further than these do.", "The full quasi-harmonic approximation, which lets the crystal soften as it swells and here, as a simplification, takes each frequency as a straight line in the strain, tends to overshoot in insulators.", "The listed modes are at the volume of 0 K, and their Grüneisen parameters are for pressure from all sides. A single mode's is less sure than a group's, above all at a low frequency.", "Left out are defects, melting and other changes of phase, and any anharmonicity beyond the modes' shift with strain.", "A mean coefficient is over the directions, and at one temperature unless a range is named. The bulk moduli are Reuss's bound. Those at 0 and 300 K are the static lattice's at those temperatures' volumes, so they have only the softening that comes from swelling. The modes are grouped by frequency, and their Grüneisen parameters are weighted by heat capacity. Those, the thermal pressures and any compliances are at the volume of 0 K with zero-point motion, and the mean coefficient is the thermal pressure over three times the modulus there.", "Wavevectors q are in the reciprocal axes of the conventional cell.", "The values leave out spin–orbit coupling.", "The remaining notes are on the crystal's structure and ground state.", "In a wide-gap oxide of Ti, V, Nb, Ta, Mo or W, the gap in r²SCAN is typically 0 to 15% below the measured edge of absorption, by our tests."], "caution": "Some of these results are doubtful; see the notes after them.", "structure": {"cell": {"a": 6.095, "c": 16.527}, "sites": [["Ba", "2a", 0, 0, 0.25], ["Ba", "2b", 0, 0, 0], ["Ba", "4f", "1/3", "2/3", 0.1336], ["Ta", "4f", "1/3", "2/3", 0.6596], ["O", "6h", 0.4739, 0.046, 0.25], ["O", "12i", 0.1089, 0.3562, 0.6084]], "relaxed_in": "r²SCAN", "starting_structure": "a calculated one from the Materials Project"}, "values": {"mean_linear_expansion_at_300_K_1e-6_per_K": 5.6, "expansion_by_axis_at_300_K_1e-6_per_K": {"a": 11.7, "b": 11.7, "c": -6.6}, "thermal_pressure_by_axis_at_300_K_MPa_per_K": {"a": 2.1, "b": 2.1, "c": 0.64}, "compliances_at_0_K_per_TPa": {"S11 + S12": 6.77, "S13": -3.72, "S33": 13.9}, "mean_linear_expansion_by_temperature_1e-6_per_K": {"100 K": null, "200 K": 4.7, "300 K": 5.6, "400 K": 6.0, "500 K": 6.3, "700 K": 6.5, "1000 K": 6.7, "1300 K": 6.7}, "mean_linear_expansion_from_300_to_1000_K_1e-6_per_K": 6.4, "fully_quasi_harmonic_expansion_at_300_K_1e-6_per_K": 5.7, "mean_gruneisen_parameter_at_300_K": 0.69, "mean_frequency_by_third_of_the_modes_cm-1": {"lowest": 82, "middle": 225, "highest": 535}, "gruneisen_parameter_by_third_of_the_modes": {"lowest": 0.6, "middle": 0.9, "highest": 0.7}, "part_of_mean_expansion_by_third_of_the_modes_1e-6_per_K": {"lowest": 1.8, "middle": 2.5, "highest": 1.3}, "thermal_pressure_at_300_K_MPa_per_K": 1.3, "zero_point_swelling_percent_of_volume": 0.44, "volume_at_300_K_Å3_per_atom": 17.86, "density_at_300_K_g_per_cm3": 6.54, "static_bulk_modulus_GPa": 81, "bulk_modulus_at_0_K_GPa": 80, "bulk_modulus_at_300_K_GPa": 78, "heat_capacity_at_constant_pressure_at_300_K_J_per_K_mol_atoms": 20.7, "specific_heat_at_300_K_J_per_g_K": 0.295, "calculated_wavevectors": [{"at": "q = (1/4, 0, 0)", "percent_of_zone": 50.0, "modes_as_cm-1_and_gruneisen_parameter": [[26, -6.2], [35, 1.2], [36, 0.5], [48, 0.3], [48, 0.1], [49, -2.0], [54, -0.6], [60, -0.5], [65, 0.9], [67, 2.4], [68, 1.8], [72, 0.7], [75, 1.4], [80, 1.0], [86, 0.3], [89, -0.2], [90, 0.8], [91, 1.6], [94, 1.4], [94, 2.1], [98, 0.9], [102, 0.8], [104, 0.6], [107, 0.7], [110, 1.3], [119, 1.9], [120, 1.1], [125, 1.3], [127, 1.3], [127, 1.2], [130, 1.2], [133, 1.3], [140, 0.8], [150, 0.4], [157, 1.0], [163, 1.6], [164, 0.6], [165, 1.3], [167, 0.5], [173, 0.49], [175, 1.63], [177, 0.67], [185, 1.02], [188, 1.03], [204, 1.08], [204, 1.21], [206, 0.96], [213, 1.14], [261, 0.61], [263, 0.69], [300, 0.27], [302, 0.4], [304, 1.17], [305, 1.21], [309, 0.52], [312, 0.41], [315, 0.63], [316, 0.44], [320, 0.57], [320, 0.52], [326, 0.71], [328, 0.32], [344, 0.12], [348, 0.11], [402, 0.56], [408, 0.57], [425, 0.51], [426, 0.51], [441, 0.79], [442, 0.79], [443, 0.77], [445, 0.56], [450, 0.78], [452, 0.62], [482, 0.71], [502, 0.77], [517, 0.68], [518, 0.66], [626, 0.93], [627, 0.93], [635, 1.0], [636, 1.0], [643, 0.89], [652, 0.84], [688, 0.84], [732, 0.82], [758, 0.7], [779, 0.75], [788, 0.7], [794, 0.72]]}, {"at": "q = (1/4, 1/4, 0)", "percent_of_zone": 50.0, "modes_as_cm-1_and_gruneisen_parameter": [[25, -7.7], [39, -0.8], [43, 0.0], [51, 0.7], [55, -0.4], [56, -0.1], [62, -0.1], [63, 0.7], [64, 0.3], [68, 0.2], [69, 2.3], [71, 1.9], [74, 1.0], [74, 0.4], [79, 1.1], [83, 0.3], [85, 1.1], [87, 1.3], [89, 1.3], [91, 0.8], [102, 1.1], [103, 0.4], [107, 1.0], [108, 1.0], [113, 1.5], [118, 1.9], [119, 1.4], [123, 1.1], [126, 0.7], [129, 1.1], [133, 1.2], [134, 1.1], [138, 1.4], [143, 1.4], [158, 0.9], [161, 1.5], [166, 0.1], [168, 0.0], [173, 0.86], [179, 0.75], [184, 0.84], [187, 1.68], [190, 0.88], [193, 0.81], [198, 1.51], [202, 0.88], [203, 0.88], [206, 1.11], [256, 0.55], [257, 0.59], [301, 0.46], [306, 0.43], [309, 0.82], [310, 0.47], [310, 0.87], [312, 0.41], [318, 0.87], [319, 0.84], [324, 0.46], [331, 0.24], [332, 0.26], [337, 0.34], [341, 0.77], [344, 0.6], [392, 0.56], [393, 0.57], [437, 0.47], [438, 0.45], [440, 0.82], [442, 0.81], [443, 0.81], [448, 0.79], [464, 0.66], [468, 0.68], [468, 0.78], [474, 0.79], [502, 0.66], [504, 0.68], [636, 0.91], [638, 0.91], [639, 0.93], [641, 0.93], [646, 0.83], [656, 0.78], [717, 0.88], [736, 0.87], [758, 0.71], [763, 0.73], [784, 0.7], [785, 0.7]]}]}, "measured": ["Measured: volume 17.83 Å³/atom (diffraction)."], "ground_state": {"method": "r²SCAN", "program": "dft", "energy_above_hull_meV_per_atom": 0, "magnetic_order": "none"}, "notes_on_the_results": {"notes": ["As a check, a set that samples the zone more coarsely (2 special wavevectors, in supercells of up to 60 atoms) gives a mean coefficient of 4.8 × 10⁻⁶/K and a mean Grüneisen parameter of 0.59. Along an axis the two sets' coefficients differ by up to 1.9 × 10⁻⁶/K. Both sets were chosen by the learned potentials PET-OMAD and PET-OMat, which give 7.7 and 8.5 × 10⁻⁶/K for the mean coefficient, on structures that the potentials relaxed and DFT didn't.", "At 100 K these wavevectors give a mean coefficient of 3.0 × 10⁻⁶/K, which may be far off and isn't counted as a result, since they stand poorly for the lowest modes.", "In the coarser set of wavevectors, the Grüneisen parameters of the groups of modes differ by up to 0.28, and their mean frequencies by up to 1%.", "Modes with a negative Grüneisen parameter cancel 15% of what the rest adds to the mean coefficient. In the coarser set that share is 30%.", "In DFT the crystal has no imaginary mode at the wavevectors that were calculated for these numbers, near the volume that zero-point motion gives it. It is stable throughout the zone in the learned potentials PET-OMAD and PET-OMat, on structures that the potentials relaxed and DFT didn't.", "In its harmonic spectrum, by frozen waves, a mode at Γ or on the zone's boundary is too soft, beside the calculation's noise, to be sure of its frequency or that it's real."]}, "run_times": {"this_property": ["The learned potential PET-OMAD, relaxation, and quasi-harmonic phonons in supercells (30-atom unit cell): 8.2 min on 4 vCPUs (AMD EPYC).", "The learned potential PET-MAD, relaxation, and quasi-harmonic phonons in supercells (30-atom unit cell): 8.7 min on 4 vCPUs (AMD EPYC).", "The learned potential PET-OMat, relaxation, and quasi-harmonic phonons in supercells (30-atom unit cell): 8.1 min on 4 vCPUs (AMD EPYC).", "r²SCAN single point, 24 runs (30 atoms, 50 k-points): 14 to 36 s each on 4 vCPUs (AMD EPYC), summing to 9.3 min.", "r²SCAN single point, 324 runs: from 22 s (60 atoms, 12 k-points) to 97 s (120 atoms, 6 k-points) on 16 vCPUs (AMD EPYC), summing to 4.2 h.", "Together these used 70 vCPU-hours."]}}